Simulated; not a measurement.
{"formula": "MgPt2Zn2", "space_group": "P4/mbm", "property": "electric field gradients and quadrupole couplings", "method": {"name": "r²SCAN", "program": "dft", "known_error": "These runs use's own PAW data, which differ from the ground state's."}, "notes": ["The gradients are for atoms at rest. Vzz is the tensor's principal value of largest size. A coupling is the size of eQVzz/h, for the isotope's tabulated quadrupole moment Q (Stone, IAEA, INDC(NDS)-0833, 2021).", "Spin–orbit coupling is left out, which can move the gradients at and beside Pt. In our tests it moved some heavy elements' by next to nothing, and Bi's in Bi₂Se₃ by over half.", "We haven't compared a gradient at Pt with measurement, so the known error doesn't cover it."], "caution": "Some of these results are doubtful; see the notes after them.", "values": {"sites": {"Mg": {"Vzz_1e21_V_per_m2": 0.89, "asymmetry": 0.0, "isotope": "25Mg", "quadrupole_coupling_size_MHz": 4.31, "highest_NQR_line_MHz": 1.29}, "Pt": {"Vzz_1e21_V_per_m2": -26.2, "asymmetry": 0.32, "Vzz_axis": "along c"}, "Zn": {"Vzz_1e21_V_per_m2": -3.69, "asymmetry": 0.18, "isotope": "67Zn", "quadrupole_coupling_size_MHz": 10.9, "highest_NQR_line_MHz": 3.24}}}, "structure": {"cell": {"a": 7.307, "c": 2.863}, "sites": [["Mg", "2a", 0, 0, 0], ["Pt", "4h", 0.1753, 0.6753, 0.5], ["Zn", "4g", 0.3772, 0.8772, 0]], "relaxed_in": "r²SCAN", "starting_structure": "a calculated one from the Open Quantum Materials Database"}, "ground_state": {"method": "r²SCAN", "program": "dft", "energy_above_hull_meV_per_atom": 25, "magnetic_order": "none"}, "notes_on_the_results": {"notes": ["By Löwdin's projections in the DFT code, Pt's d orbitals hold 9.37 electrons, and dxy + dx²−y² − (dxz + dyz)/2 − dz² is +0.13, with z along the axis of Vzz. These counts move charge from anions to cations, so they compare only between sites with like neighbours, and to about 0.03 electron. A positive imbalance makes Vzz more positive, but uneven p orbitals, which aren't counted, often outweigh it.", "The gradient at Pt is what is left of large parts that cancel.", "At Mg and Zn, a coarser mesh of k-points may change the gradient by up to a quarter, or by 0.04 × 10²¹ V/m² where it is small."]}, "run_times": {"this_property": ["r²SCAN single point with electric field gradients (10 atoms, 2,592 k-points): 2.3 min on 4 vCPUs (Intel Xeon).", "r²SCAN single point with electric field gradients on a coarser k-mesh as a check (10 atoms, 1,152 k-points): 64 s on 4 vCPUs (Intel Xeon).", "r²SCAN single point (10 atoms, 550 k-points): 21 s on 4 vCPUs (AMD EPYC).", "Together these used 15 vCPU-minutes."]}}